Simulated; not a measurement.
{"fragment": "Ru(PF2)", "formula": "RuPF2", "face": "Ru(0001)", "about": "Part of a network of reactions for the thermal atomic layer deposition of Ru on itself. The slab was cut from the crystal at rev-vdW-DF2's lattice (a = 2.711, c = 4.276 Å), and is 6.4 Å thick, with its lowest 50% of atoms held. In rev-vdW-DF2's tests of this slab with Cl, CO and an adatom, a finer k-mesh than the energies' moved an energy of adsorption by up to 0.01 eV (0.5%), a wider cell (where the site was the same) by 0.01 eV (0.6%), and more held layers by 0.07 eV (3.3%), where the percentages are of those energies' mean size.", "method": "Plane-wave PAW DFT. rev-vdW-DF2 made the structures and vibrations, from starts that learned potentials proposed, and r²SCAN+rVV10, optB88-vdW and RPBE are single points on those structures. optB88-vdW is close kin to rev-vdW-DF2, so their agreement shows little, and RPBE has no dispersion, so it binds large fragments too weakly. A star marks what is adsorbed. Each fragment is alone in its cell on a clean face, where a film that grows is crowded and rough. Energies are electronic, with no zero-point energy unless they say so. The slab is Ru64, with its lowest 32 atoms held, in a cell of 1.02 nm² by 22.5 Å, with a dipole correction. Its k-mesh is 2×2 shifted for structures and 3×3 shifted for energies, which are extrapolated from a Gaussian smearing of 0.2 eV. Each energy had a search for lower electronic states. rev-vdW-DF2's also tested for a magnet, and the other methods have spin only where it found one. Free molecules and solids were relaxed in rev-vdW-DF2 too, in cells and meshes of their own, and each method has one cutoff for them and the slab. Atoms count as bonded within 1.22 times the sum of their covalent radii plus 0.1 Å, and hollows of different stacking aren't told apart. Wavenumbers are with the slab held still, so by the reduced mass the stretch of a bond to one of its atoms is too low, by up to about half where that atom is much the lighter.", "search": "The learned potential PET-MAD relaxed 112 starts, which were made by docking it at random sites. It then tried 64 changes to the lowest. Another learned potential relaxed 144 more starts. DFT relaxed 3 of the proposed structures.", "known_errors": ["Against 9 binding energies of H, O and small molecules on Ru, Rh and Ir, derived from measurements, the mean absolute error was 0.33 eV (29% of the mean size) in rev-vdW-DF2, 0.49 (43%) in r²SCAN+rVV10, 0.33 (29%) in optB88-vdW and 0.29 (25%) in RPBE. In rev-vdW-DF2, all of them were too strong. RPBE's error is mostly that of NH₃ and two alkanes, which it binds too weakly or not at all. In rev-vdW-DF2, 7 differences between them of over 0.2 eV (0.61 on average) were 25% off, and 100% had the right sign. So rev-vdW-DF2 missed our pass mark (0.2 eV and 25%, with differences under 50% off and 85% right in sign). Trends between faces are barely tested. No measured case had a halogen, a precursor or a large ligand, or was on Mo or a compound.", "In all 26 whole reactions that were checked against tabulated enthalpies (of metal halides, carbonyls and RuO₄), all four methods put the way from the gaseous precursor to the film too far uphill, by a mean 1.6 to 1.9 eV a molecule (47% to 57% of the mean size). Their spread doesn't show this error, and how it's shared among the steps is unknown.", "A random 75 early fragments were searched again, about three times as hard and from another seed. In rev-vdW-DF2 that found a state over 0.1 eV lower (3% of a mean formation energy) in 6 of them, by at most 0.8 eV. The larger ones among them had had about 50 to 65 starts on PET-MAD, where later ones have 112."], "first_starts_that_became_something_else_on_PET-MAD": {"Ru(PF)* + F*": 4, "Ru* + PF2*": 4, "RuP* + 2 F*": 1, "RuF* + PF*": 1}, "formation_energy_eV": {"reaction": "Ru(solid) + 2 HF(g) + PH3(g) → Ru(PF2)* + 2.5 H2(g)", "rev-vdW-DF2": -1.4, "r²SCAN+rVV10": -1.64, "optB88-vdW": -1.49, "RPBE": -0.71, "range": "0.93 eV, 71% of their mean size (0.24 eV without RPBE)", "signs": "agree"}, "in_rev-vdW-DF2": {"bonded": "Ru to 3 Ru; P to 3 Ru", "bonds_to_the_slab_Å": {"Ru1–Ru(s)": [2.38, 2.46, 2.66], "P3–Ru(s)": [2.27, 2.65, 2.93]}, "own_bonds_Å": {"Ru1–P3": 2.28, "F2–P3": 1.63, "P3–F4": 1.62}, "bader_charge_e": -0.18, "bader_charges_e": {"Ru1": -0.0, "F2": -0.79, "P3": 1.42, "F4": -0.8}, "work_function_eV": {"clean": 5.3, "with_it": 5.27}, "d_band_centre_of_the_bonded_atoms_when_clean_eV": -1.46, "largest_move_of_a_slab_atom_Å": 0.17, "wavenumbers_cm-1": "51 78 87 125 153 168 179 212 368 384 693 730", "poses_and_their_eV_above_it_on_the_structures_mesh": [["Ru to 3 Ru; P to 3 Ru", 0.0], ["Ru to 3 Ru; P to 1 Ru", 0.18]], "structure_Å": "Ru1 0.00 0.00 1.91; F2 -0.45 -2.65 3.23; P3 0.57 -2.20 2.04; F4 1.89 -2.53 2.92; Ru(s) -1.19 -0.94 0.07; Ru(s) 1.70 -0.86 0.06; Ru(s) 0.32 1.55 0.03; Ru(s) 0.31 -3.26 0.05"}, "run_times": ["a search for a fragment's poses with the learned potential PET-MAD (68 atoms): 501 s on 16 vCPUs (AMD EPYC).", "relaxations with a learned potential, and not DFT (68 atoms): 25 s on one shared H100.", "rev-vdW-DF2 relaxation of a slab, 4 runs (64 to 68 atoms): 29 to 183 s each on 16 vCPUs (AMD EPYC).", "rev-vdW-DF2 single point on a slab, with a search for lower electronic states, 3 runs (64 to 68 atoms): 16 to 425 s each on 16 vCPUs (AMD EPYC).", "r²SCAN+rVV10 single point on a slab, with a search for lower electronic states, 2 runs (64 to 68 atoms): 130 to 161 s each on 16 vCPUs (AMD EPYC).", "optB88-vdW single point on a slab, with a search for lower electronic states, 2 runs (64 to 68 atoms): 32 to 59 s each on 16 vCPUs (AMD EPYC).", "RPBE single point on a slab, with a search for lower electronic states, 2 runs (64 to 68 atoms): 24 to 45 s each on 16 vCPUs (AMD EPYC).", "rev-vdW-DF2 force constants of an adsorbate by finite differences in the DFT code (68 atoms): 299 s on 16 vCPUs (AMD EPYC)."]}